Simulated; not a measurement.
{"formula": "Na2HfSi2O7", "space_group": "P-1", "property": "point defect", "of": {"defect": "Mg on Na's site", "site": ["Na", "2i", 0.2604, 0.1539, 0.5072]}, "method": {"name": "HSE06 supercell at one k-point, with the atoms held where r²SCAN left them after a search in PBEsol, and corrected for its size", "program": "VASP 6.6.1, with our DFT code for the band gap and the permittivities, and pydefect 0.10.1 for the correction"}, "notes": ["Charges from +1 to −1 were calculated, in a supercell of 96 atoms whose images lie 10.6 Å apart. There, at one mean-value k-point, away from Γ, VASP relaxed twelve defect structures with PBEsol, and then, with r²SCAN, the best at each charge that the defect held. A relaxation stops, often at its first step in the second functional, once it is predicted to gain under 4 meV more in the first or 8 meV in the second, and that gain is counted. One that runs out of steps may have up to 50 meV left. The size correction (after Kumagai and Oba) uses a static permittivity of 8.0 to 12.0 by axis. Of two sites it is on the one that is lowest at a charge of +1, by 0.25 eV in PBEsol. Its other charges were started only there, and on another site its levels may differ.", "VASP then ran HSE06 on three of the defect's structures and on the perfect cell, with the atoms held. Those are the states that were stable in r²SCAN or might become so, and the hybrid hasn't tested any other charge. The valence-band top is the perfect cell's highest level, moved by r²SCAN's step from its k-point to the true top, and the gap of 6.5 eV is HSE06's by our DFT code. These values leave out spin–orbit coupling, which hardly changes the ground state's gap.", "Only the nearest neighbours are listed, so longer bonds may be left out.", "The remaining notes are on the crystal's structure and ground state.", "The gap in r²SCAN is typically 20 to 30% too narrow, by our tests."], "caution": "Some of these results are doubtful; see the notes after them.", "structure": {"cell": {"a": 5.43, "b": 6.558, "c": 8.839, "alpha": 70.98, "beta": 87.72, "gamma": 86.04}, "sites": [["Na", "2i", 0.2399, 0.3875, 0.1057], ["Na", "2i", 0.2604, 0.1539, 0.5072], ["Hf", "2i", 0.2783, 0.7925, 0.2725], ["Si", "2i", 0.1867, 0.5606, 0.6643], ["Si", "2i", 0.2737, 0.8516, 0.8549], ["O", "2i", 0.0363, 0.0092, 0.7863], ["O", "2i", 0.0978, 0.5062, 0.326], ["O", "2i", 0.2196, 0.6139, 0.8348], ["O", "2i", 0.2167, 0.7804, 0.5138], ["O", "2i", 0.3218, 0.7849, 0.0438], ["O", "2i", 0.3879, 0.3713, 0.6627], ["O", "2i", 0.4738, 0.0701, 0.2463]], "relaxed_in": "r²SCAN", "starting_structure": "a calculated one from the Materials Cloud three-dimensional crystals database, as copied in the data set Massive Atomic Diversity"}, "values": {"host_band_gap_eV": 6.48, "stable_charges": [1, 0], "further_charges_may_be_stable": true, "transition_levels": [{"charges": "+1/0", "above_valence_band_eV": null, "below_conduction_band_eV": null}]}, "ground_state": {"method": "r²SCAN", "program": "our DFT code", "energy_above_hull_meV_per_atom": 0, "magnetic_order": "none"}, "notes_on_the_results": {"notes": ["As the Fermi level rises through the gap, the defect's charge goes from +1 to 0. (+1/0) isn't settled: at a charge of 0, the study in r²SCAN, with self-interaction taken out, traps its electron, and the hybrid binds it less than that study does, and by under 0.6 eV if at all, on a structure from that study. It isn't known whether the defect can turn negative.", "Counting from the valence-band top, the study from r²SCAN's energies, in the same gap, has (+1/0) at 5.70 eV. That study's energy at a charge of 0 isn't plain r²SCAN's, whose self-interaction tends to spread a carrier. The trapped electron's energy is taken from its orbital, as calculated in the same structure without that carrier. Not all of that study's levels are settled.", "At a charge of +1, it has 6 O at 2.13 to 2.57 Å, where Na had 8 O at 2.43 to 2.89 Å (of which 2 O are now 3.11 to 3.22 Å away), and lies 0.4 Å off the site.", "With self-interaction taken out, the study in r²SCAN traps an electron 0.77 eV from the conduction-band bottom, at a charge of 0. Methods can differ by half an eV or more on such a carrier, even on one structure.", "These further numbers aren't settled. A state at a charge of 0 isn't counted, since a carrier is bound less than in r²SCAN with its self-interaction taken out. If it is counted, then by HSE06's own states, at +1 and 0, (+1/0) lies 0.40 eV below the conduction-band bottom.", "No starting structure put a second electron into the first one's distortion, so a state with two may lie lower than any here, which would deepen its level or add one.", "HSE06 often makes so wide a gap too narrow, by a few tenths of an eV or, in the widest, by over 2 eV, so levels may lie further from one edge or both than is given, and one just inside the true gap may be missed."], "on_the_method": {"known_error": "Twenty donors' levels were 0.13 eV from measured ones on average, but the eight deeper than 0.1 eV were 0.3 off and the worst 1.2."}}, "run_times": {"this_property": ["Our DFT code, r²SCAN single point (24 atoms, 45 k-points): 7 s on 16 vCPUs (AMD EPYC).", "Our DFT code, HSE06 single point (24 atoms, 18 k-points): 53 s on 16 vCPUs (AMD EPYC).", "Our DFT code, r²SCAN single point with band energies (24 atoms, 72 k-points, bands at 4 k-points): 9 s on 16 vCPUs (AMD EPYC).", "Our DFT code, r²SCAN DFPT Γ-point phonons, permittivity and Born charges with their ground state (24 atoms, 45 k-points, further k-points of its own for the field's response): 70 s on 16 vCPUs (AMD EPYC).", "pydefect, finite-size charge corrections, 20 runs: 2 to 4 s each on 4 vCPUs, summing to 53 s.", "Its runs, timed or not, include those on the perfect crystal, and the semilocal search for the defect's structures."]}}